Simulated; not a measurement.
{"what": "Modifying a surface, as before an etch: O replaced by 2 F, on a rearranged form of amorphous SiO₂ with F", "coverage": "4 exchanges in the cell, which is 2.8 per nm²", "series": "The coverage changes, through 1, 2, 3, 4 and 6 in the cell.", "method": "Plane-wave PAW DFT in our DFT code, with a smooth cutoff centred on 570 eV, a Γ-centred 2×2 mesh, a dipole correction, and Gaussian smearing of 0.02 eV, extrapolated to zero. Slabs and gases were relaxed in r²SCAN+rVV10. RPBE, rev-vdW-DF2 and HSE06 are single points on the r²SCAN+rVV10 structures and lattice, and of those only rev-vdW-DF2 has dispersion. The cell keeps the untreated lattice, so a modified layer can be strained. Energies have no zero-point, thermal or spin–orbit terms, and none is a barrier. Each slab's energy had a search for lower electronic states, spin-polarised ones included (a lighter one in HSE06). Each gas is the lowest of a few shapes, in each functional's own lowest spin, which needn't be the measured ground state.", "starting_surface": "F₆H₆O₅₄Si₂₉, over 145.1 Å². The slab was cut from a glass that the learned potential PET-MAD-S 1.6 quenched from the melt, and that r²SCAN+rVV10 relaxed to zero stress. Its lower part is held, and the cut bonds there are capped with H or OH. That potential chose which silanols to condense, and annealed the top, and r²SCAN+rVV10 then chose among several forms. F took the place of every silanol's OH, and one Si bears two. This is one patch of 1.5 nm² of one glass, whose sites differ from each other and from other patches'. It has strained small rings, and hollows about 5 Å deep. Its highest filled level lies at its back. All that, and any count in its name, describes the surface as it was first made. A further search with nothing added, on learned potentials and then in DFT, found a rearranged form, which is the start here. Its energy against the first, in eV a cell, is -1.61 in r²SCAN+rVV10, -1.81 in RPBE and -1.60 in rev-vdW-DF2. Back bonds broken: 3 Si–O. New ones: 3 Si–O. Atoms other than H, N, O, S and halogens that lie over 1.2 Å from the first places that they best match: 5 Si (up to 2.1 Å). Its top, from which heights count, lies 0.7 Å above the first form's. A real surface needn't have this form.", "search": "Basin hopping with short anneals, on the learned potentials PET-MAD-XS and PET-MAD-S (1.6), which have no spin, tried 6,353 structures, with the added atoms on the surface, in its bonds and beneath it. From the lowest, 200 more were tried on another learned potential. The lowest from a search that began on the surface as it was first made was a start and a candidate too. The surface's own atoms could move, but none was added or lost beyond the exchange, which fixes only the net composition. A structure didn't count if a molecule had come off, if two like added atoms had bonded, if one lay among the held atoms, or if it stood over 6 Å above the starting top. DFT calculated 22 of them and relaxed 20, with PET-MAD-S choosing the optimiser's steps. The lowest in this cell needn't be the real surface's form, nor one that it can reach.", "known_errors": "This surface's values haven't been checked against measurements. On elemental metals, r²SCAN+rVV10 overbound 14 measured adatoms by a mean 12% of their bonds (0.41 eV), and RPBE erred by 5%. Against nine measured enthalpies of reactions among main-group gases, the bare electronic energies were off by a mean 2% (0.16 eV) in r²SCAN+rVV10, 8% in RPBE, 5% in rev-vdW-DF2 and 2% in HSE06. Against four of tungsten's fluorides, which also lack spin–orbit coupling, r²SCAN+rVV10 overbound by a mean 7% (0.9 eV). Removal energies haven't been checked against measurements, and aren't etch rates. They can jump by several eV between coverages, with how well the hole heals. Of about 1,600 whose remaining atoms another calculation also reached, a fifth were over 10% lower with the rest in its lowest known form. RPBE's removal energies can be far below the others'. In one test each on Si, TiN and HfO₂, relaxing the slabs in RPBE at its own volume raised them by 1, 5 and 19% (up to 0.65 eV), which closed under a fifth of that difference. A second search, twice as hard and from another seed, ended over 0.05 eV a cell above or below the first in 3 of 78 plain overlayers, and in 33 of 76 rebuilt layers. Those 33 differed by a median 3% of the mean reaction energy (0.04 eV), and four by over 10%. On the same structures and one k-point, VASP differed from our DFT code by a mean 0.7% in both 173 reaction energies (0.01 eV) and 100 removal energies (0.03 eV). Lower structures can still have been missed. A rebuilt layer's shift of levels depends on the structure that its search ended in, which all the methods share. In 76 such layers a second search moved it by a mean 22% (0.24 eV) in r²SCAN+rVV10, and by up to 2 eV, with a change of sign. It moved 78 plain overlayers' shifts by a mean 4%, and seven of those by 0.05 to 0.5 eV.", "lowest_structure_in_r²SCAN+rVV10": "Back bonds broken in the cell, besides those of the atoms that were exchanged: 0. Added atoms that lie beneath a neighbour: 1. Atoms other than H, N, O, S and halogens that lie over 1.2 Å from the starting places that they best match: 3 Si (up to 2.6 Å).", "reaction_energies_eV (negative is downhill)": [{"reaction": "O(surface) + 2 HF(g) → 2 F(surface) + H₂O(g)", "mean_from_the_starting_surface": {"r²SCAN+rVV10": -1.11, "RPBE": -0.89, "rev-vdW-DF2": -0.98, "HSE06": -0.94}, "methods_on_its_sign": "they agree", "mean_from_3_to_4_in_the_cell": {"r²SCAN+rVV10": -1.01, "RPBE": -0.52, "rev-vdW-DF2": -0.84, "HSE06": -0.66}}, {"reaction": "O(surface) + F₂(g) → 2 F(surface) + 1/2 O₂(g)", "mean_from_the_starting_surface": {"r²SCAN+rVV10": -4.25, "RPBE": -3.92, "rev-vdW-DF2": -3.97, "HSE06": -4.13}, "methods_on_its_sign": "they agree"}], "taking_off_an_atom": {"about": "The energy to take one atom of the surface into the gas, alone or with ligands from within 5 Å. PET-MAD-S ranked up to 12 unlike atoms that have enough within that reach, mostly with only their own and the nearest others, and DFT relaxed what the easiest of those left behind. That had no further search, so each value is an upper bound on its reaction's energy in this cell. A lone atom was taken from a modified site. Bonds and moves are net changes, since a like atom can drop into the hole. Only these products were tried.", "from_this_surface": [{"leaves_as": "SiF₄(g)", "its_unpaired_electrons_in_r²SCAN+rVV10": 0, "energy_eV": {"r²SCAN+rVV10": 3.77, "RPBE": 3.05, "rev-vdW-DF2": 3.43, "HSE06": 3.55}, "methods_on_the_sign": "they agree", "bonds_cut": {"Si–O": 2, "Si–F": 2}, "net_bonds_gained_by_the_rest": {"Si–O": 1}, "its_ligands": "It had 2 of its 4 ligands, and took 2 from other atoms.", "atoms_tried": 7, "largest_move_of_the_rest_Å": 2.76}]}, "the_modified_layer": {"about": "All in r²SCAN+rVV10, as means over each group. For the surface's own atoms, two numbers are the values before and after the modification. Bonds are judged by distance. A back bond joins two of the starting surface's atoms, other than H and terminal groups, and counts as broken once it's 25% longer or another atom has gone into it. ICOHP (more negative for a stronger covalent bond, and not a bond energy) and the bond order ICOBI come from our DFT code's own, still provisional projection, and compare only between bonds of the same elements. Bader's charges are left out where their basins are in doubt. Löwdin's depend on the projection, and show only trends.", "added_atoms": [{"atoms": "7 F, bonded to 1 Si", "height_over_those_Å": 0.54, "Bader_charge_e": -0.86, "Löwdin_charge_e": -0.47, "F–Si": {"length_Å": 1.572, "ICOHP_eV": -9.12, "ICOBI": 0.68}}, {"atoms": "1 F, bonded to 1 Si, with at least one of those over 0.6 Å above it", "height_over_those_Å": -0.69, "Bader_charge_e": -0.86, "Löwdin_charge_e": -0.47, "F–Si": {"length_Å": 1.572, "ICOHP_eV": -9.12, "ICOBI": 0.68}}], "lowest_and_highest_added_atom_over_the_starting_top_Å": [-4.19, 0.79], "mean_distance_to_the_nearest_like_added_atom_Å": {"F": 3.04}, "the_surface's_atoms": [{"atoms": "6 Si, bonded to 1 F of the added atoms", "rise_Å": 0.26, "Bader_charge_e": [3.37, 3.38], "change_of_Löwdin_charge_e": 0.07, "back_bonds_an_atom": {"before": 3.5, "kept": 2.5, "lost_in_the_exchange": 1.0}, "kept_back_bonds": {"to": "O", "length_Å": [1.619, 1.607], "ICOHP_eV": [-9.01, -9.16], "ICOBI": [0.757, 0.77]}}, {"atoms": "1 Si, bonded to 2 F of the added atoms", "rise_Å": -0.73, "Bader_charge_e": [3.37, 3.39], "change_of_Löwdin_charge_e": 0.12, "back_bonds_an_atom": {"before": 3.0, "kept": 1.0, "lost_in_the_exchange": 2.0}, "kept_back_bonds": {"to": "O", "length_Å": [1.631, 1.596], "ICOHP_eV": [-8.7, -9.33], "ICOBI": [0.738, 0.784]}}], "broken_back_bonds_in_the_cell": 0}, "levels_eV": {"about": "The edges are the highest filled and lowest empty levels on the mesh, from the vacuum over the top face. The whole slab's are often states of its untreated back, so the upper half's take only levels with a third or more of their weight above about the starting slab's middle, and can jump by 1 eV or more as a level crosses that share. They are a thin slab's, which may be surface states, and aren't the bulk's ionisation energy or electron affinity.", "edges": {"r²SCAN+rVV10": {"before": {"whole_slab": [-9.01, -2.43], "upper_half": [-9.15, -2.43]}, "after": {"whole_slab": [-9.06, -2.43], "upper_half": [-9.4, -2.43]}}, "HSE06": {"before": {"whole_slab": [-9.98, -2.27], "upper_half": [-10.05, -1.92]}, "after": {"whole_slab": [-10.05, -2.28], "upper_half": [-10.37, -1.94]}}}, "rise_of_the_vacuum_level_over_the_held_atoms'_potential": {"r²SCAN+rVV10": 0.03, "RPBE": 0.03, "rev-vdW-DF2": 0.03, "HSE06": 0.03}}, "other_structures": {"others_that_r²SCAN+rVV10_relaxed_to_within_0.01_to_0.2_eV_a_cell": 3, "some_with_other_sites_or_bonds (which needn't be the next lowest)": [{"r²SCAN+rVV10_energy_above_this_one_eV_a_cell": 0.18, "added_atoms": "8 F bonded to 1 Si. Broken bonds of the surface's own: 0."}]}, "structure": {"about": "Relaxed in r²SCAN+rVV10, in Cartesian Å, and without its 30 deepest atoms.", "cell": [[12.048, 0.0, 0.0], [-0.184, 12.041, 0.0], [0.0, 0.0, 30.0]], "added": ["F 10.28 7.11 13.50", "F 8.05 5.26 11.46", "F 8.77 0.48 10.98", "F 5.48 0.91 10.42", "F 5.30 5.40 9.73", "F -0.05 9.10 9.46", "F 4.12 3.22 9.25", "F 11.59 6.18 8.52"], "others": ["F 2.36 6.61 12.65", "Si 10.66 7.77 12.13", "F 10.07 9.23 12.11", "O 0.20 7.86 12.01", "F 11.14 0.91 11.77", "Si 1.63 7.37 11.48", "F 5.35 3.56 11.46", "F 5.09 8.17 11.35", "O 2.55 8.62 11.04", "O 9.98 6.93 10.93", "O 4.34 10.58 10.77", "Si 4.03 9.01 10.55", "Si 10.27 0.55 10.52", "Si 9.13 5.68 10.40", "O 1.45 6.32 10.28", "F 10.09 4.45 10.21", "O 10.52 11.16 9.94", "Si 5.39 3.85 9.94", "Si 4.61 11.74 9.68", "O 10.47 1.71 9.43", "O 6.71 3.28 9.25", "O 3.40 0.23 9.10", "O 8.37 5.98 9.02", "O 4.19 8.75 8.97", "Si 11.51 10.49 8.87", "Si 1.09 6.02 8.75", "O 0.74 11.42 8.68", "O 5.59 11.23 8.50", "O 6.63 7.91 8.46", "O 1.54 4.51 8.39", "O 7.60 0.94 8.26", "Si 2.11 0.33 8.14", "O 1.61 1.86 8.12", "O 8.16 10.48 8.10", "Si 7.39 2.52 8.01", "Si 10.26 2.30 7.95", "Si 7.92 7.08 7.94", "O 8.87 3.14 7.82", "Si 5.19 8.22 7.82", "O 1.83 7.07 7.78", "Si 6.98 11.52 7.73", "O 9.17 8.08 7.73", "O 11.49 3.24 7.51", "Si 1.06 3.24 7.51", "O 10.73 10.17 7.50", "O 4.46 6.88 7.23", "Si 9.23 9.61 7.23", "O 10.21 1.04 6.91", "O 6.46 2.65 6.70", "O 2.31 11.82 6.69", "Si 2.96 7.03 6.63", "O 5.33 9.28 6.56", "O 7.47 6.44 6.54", "O 6.86 11.43 6.10", "O 1.62 3.41 5.99", "O 4.25 3.75 5.96", "O 2.97 8.44 5.83", "O 8.81 9.66 5.65", "O 4.44 1.18 5.64", "O 2.63 5.83 5.62", "Si 5.27 2.55 5.62"]}, "run_times": ["r²SCAN+rVV10 relaxation of the starting surface in our DFT code, with other functionals' single points, 2 runs (95 atoms): 427 to 536 s each on 16 vCPUs (AMD EPYC).", "r²SCAN+rVV10 relaxations of a gas in our DFT code, with other functionals' single points, 5 runs (2 to 5 atoms): 69 to 1,851 s each on 8 vCPUs (AMD EPYC).", "relaxations with the treatment undone, on the learned potential PET-MAD-S (1.6): 140 s on 16 vCPUs (AMD EPYC).", "HSE06 single points in our DFT code, from r²SCAN+rVV10's states, 2 runs (95 to 99 atoms): 1,355 to 1,525 s each on 32 vCPUs (AMD EPYC 9755).", "basin hopping on the learned potentials PET-MAD-XS and PET-MAD-S (1.6), 3 runs (99 atoms): 1,402 to 1,896 s each on 16 vCPUs (AMD EPYC, Intel Xeon).", "random changes to structures, with no calculation: 6 s on 4 vCPUs (AMD EPYC).", "relaxations with a learned potential, and not DFT (99 atoms): 29 s on one shared H100.", "r²SCAN+rVV10 relaxations of a coverage's candidates in our DFT code, with other functionals' single points (99 atoms): 10,074 s on 16 vCPUs (Intel Xeon).", "r²SCAN+rVV10 relaxations of the surfaces that products leave behind, in our DFT code, with other functionals' single points (94 atoms): 1,221 s on 16 vCPUs (Intel Xeon)."]}